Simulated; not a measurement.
{"formula": "C3H4N4", "space_group": "P-1", "property": "band gap", "method": {"name": "HSE06, without phonons or spin–orbit coupling, but for the values that name the coupling", "program": "dft", "known_error": ""}, "notes": ["HSE06's band edges were sought on its k-mesh, at points where the ground state's bands lie at or near their edges, and where its own levels pointed to a narrower gap. So a place that symmetry doesn't fix is usually taken from those bands, and is only rough.", "Coordinates of k are in the reciprocal axes of the conventional cell."], "structure": {"cell": {"a": 5.042, "b": 6.057, "c": 6.766, "alpha": 85.29, "beta": 79.27, "gamma": 78.75}, "sites": [["C", "2i", 0.1083, 0.4871, 0.2024], ["C", "2i", 0.1925, 0.1226, 0.6876], ["C", "2i", 0.2929, 0.3228, 0.6353], ["H", "2i", 0.1941, 0.1479, 0.1654], ["H", "2i", 0.3088, 0.9577, 0.6475], ["H", "2i", 0.4522, 0.3021, 0.0473], ["H", "2i", 0.4967, 0.3212, 0.5471], ["N", "2i", 0.0583, 0.8721, 0.2083], ["N", "2i", 0.1441, 0.52, 0.687], ["N", "2i", 0.2115, 0.6792, 0.1495], ["N", "2i", 0.2704, 0.2948, 0.1427]], "relaxed_in": "r²SCAN+rVV10", "starting_structure": "a measured one from the Crystallography Open Database"}, "values": {"band_gap_eV": 3.53, "gap_type": "indirect", "valence_top_at": "zone-boundary point k = (0.5, 0.5, 0.5)", "conduction_bottom_at": "zone-boundary point k = (0.5, 0.5, 0)", "least_direct_gap_eV": 3.6, "least_direct_gap_at": "near k = (0.41, 0.37, −0.12)", "band_gap_with_spin_orbit_eV": 3.53}, "ground_state": {"method": "r²SCAN+rVV10", "program": "dft", "energy_above_hull_meV_per_atom": 246, "band_gap_eV": 2.37, "magnetic_order": "none"}, "notes_on_the_results": {"notes": ["Spin–orbit coupling doesn't change the gap in r²SCAN on this structure, and so is taken not to change HSE06's.", "The remaining notes are on the crystal's structure and ground state.", "Its volume ends 8% smaller than in the measured structure from which it began. The calculation leaves out thermal and zero-point expansion."]}, "run_times": {"this_property": ["HSE06 single point with band energies (22 atoms, 60 k-points, bands at 8 k-points): 20 s on 16 vCPUs (AMD EPYC).", "r²SCAN single point (22 atoms, 60 k-points): 10 s on 4 vCPUs (AMD EPYC).", "r²SCAN single point (22 atoms, 210 k-points): 8 s on 16 vCPUs (AMD EPYC).", "r²SCAN single point with band energies, 3 runs (22 atoms, 60 k-points): from 6 s (bands at 46 k-points) to 8 s (bands at 179 k-points) on 16 vCPUs (AMD EPYC), summing to 20 s.", "r²SCAN+SOC single point with band energies (22 atoms, 60 k-points, with a search for the band edges over many further k-points): 9 s on 16 vCPUs (AMD EPYC).", "Together these used 16 vCPU-minutes.", "Of these, the runs added for a study of the band edges with spin–orbit coupling (methods run: r²SCAN, r²SCAN+SOC) used 11 vCPU-minutes.", "A calculation may also rest on runs that weren't added for it."]}}